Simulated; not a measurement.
{"formula": "PbTiO3", "space_group": "P2_1/m", "property": "orbital make-up of the electronic states", "method": {"name": "r²SCAN+rVV10, with Löwdin's projections of the states", "program": "our DFT code", "known_error": "In our tests on 61 crystals, our DFT code and VASP agreed within 0.05 eV on a centre and 1 point on a share nine times in ten, but another choice of orbitals often changes a share by 10 to 60% of itself, and typically moves a centre by 0.1 eV, or by 0.3 for an early metal's d and 0.7 for a metal's p."}, "notes": ["Our DFT code projects the states on free atoms' orbitals, made orthogonal by Löwdin's method, and our own script averages over energy, so counts and shares are approximate.", "A shell's centre is the mean energy of the middle 80% of its filled states, over all its element's atoms, and its marks are the means around their 10% and 90% points. Its count includes its share of the bonds, so a formally empty shell has one too.", "What a shell has below the lowest energy that is counted, as in the 2s bands of N, O and F, is left out, so its count can be short.", "Energies are from the valence-band top, and states are counted down to −12 eV, or −17 for Pb 6s. A shell may have gaps between its marks, so its centre is a mean and needn't be a level. Weight in a distant band can pull a mark far out, and the centre too.", "The shares of the highest filled and the lowest empty state are means over any states that are degenerate with them. Those within 0.3 eV can differ, since a flatter band nearby can outweigh that state.", "The rest of the states lies in shells that aren't named, such as most elements' outer s, or in no orbital, as between the atoms. Most metals' empty p shells aren't projected on, so their neighbours' counts and shares take in part of that weight.", "These states are calculated without spin–orbit coupling, which would split Pb 6p.", "The remaining notes are on the crystal's structure and ground state.", "The gap in r²SCAN+rVV10 is typically 20 to 30% too narrow, by our tests."], "caution": "The crystal's structure or ground state is in some doubt; see the notes after the results.", "values": {"filled_shells": {"Pb 6s": {"electrons_per_atom": 1.7, "centre_eV": -5.63, "lower_mark_eV": -7.5, "upper_mark_eV": -0.8}, "Pb 6p": {"electrons_per_atom": 1.0, "centre_eV": -3.08, "lower_mark_eV": -5.2, "upper_mark_eV": -0.8}, "Ti 3d": {"electrons_per_atom": 2.0, "centre_eV": -3.2, "lower_mark_eV": -4.8, "upper_mark_eV": -1.5}, "O 2p": {"electrons_per_atom": 4.9, "centre_eV": -2.51, "lower_mark_eV": -4.6, "upper_mark_eV": -0.7}}, "shares_within_0.3_eV_of_the_valence_band_top_percent": {"O 2p": 82, "Pb 6s": 10, "Pb 6p": 5, "Ti 3d": 1, "the rest": 1}, "shares_within_0.3_eV_of_the_conduction_band_bottom_percent": {"Ti 3d": 76, "Pb 6p": 10, "O 2p": 8, "the rest": 5}, "shares_of_the_highest_filled_state_percent": {"O 2p": 82, "Pb 6s": 11, "Pb 6p": 6, "the rest": 1}, "shares_of_the_lowest_empty_state_percent": {"Ti 3d": 88, "O 2p": 5, "Pb 6p": 1, "the rest": 5}}, "structure": {"cell": {"a": 3.758, "b": 5.874, "c": 6.321, "beta": 95.09}, "sites": [["Pb", "2e", 0.0807, 0.25, 0.356], ["Ti", "2e", 0.5022, 0.25, 0.9393], ["O", "2e", 0.0045, 0.25, 0.999], ["O", "4f", 0.469, 0.5114, 0.7778]], "relaxed_in": "r²SCAN+rVV10", "starting_structure": "a calculated one from the Alexandria database"}, "ground_state": {"method": "r²SCAN+rVV10", "program": "our DFT code", "energy_above_hull_meV_per_atom": 96, "magnetic_order": "none"}, "notes_on_the_results": {"notes": ["The remaining notes are on the crystal's structure and ground state.", "The crystal lies 96 meV per atom above another structure of this formula, a measured one (COD 2107521) in space group P4mm."]}, "run_times": {"this_property": ["Our DFT code, r²SCAN+rVV10 single point with density of states (10 atoms, 140 k-points, 1,350-point k-mesh for the density of states): 10 s on 16 vCPUs (AMD EPYC)."]}}